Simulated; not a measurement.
{"what": "The least recoil energy that knocks N off a surface, as in sputtering and in the ion step of plasma atomic layer etching", "surface": "bare θ-TaN(0001), ending in Ta", "kick": "It's given to the N atom, along the outward normal.", "series": "Other records change the material, its ending, the modifier, its coverage, the kicked atoms or the angle.", "method": "Born–Oppenheimer molecular dynamics in plane-wave PAW DFT, with r²SCAN in VASP, a cutoff of 400 eV and no dipole correction. It has a shifted 2×2 mesh, Gaussian smearing of 0.2 eV, whose free energy it follows, and the PAW files N and Ta_pv.", "search": "The kicked atoms are given one common velocity, and the rest start still, at 0 K. Velocity Verlet moves them on VASP's forces, with no thermostat and a time step that keeps each move under about 0.1 Å. As bonds stretch, the electrons are solved again from spin-polarised starts, and a lower state is taken. A trial near the threshold then goes back to about where that state became the lower. The energy that it still gains is added to the outward motion of the kicked atoms and their ligands. A trial ends once the leading atom has turned back, or has come clear, with whatever it carries, by 2.5 Å more than the covalent radii's sum and at least 4 Å, or by 0.8 Å less once it's over the whole slab and pulled by under 0.2 eV/Å. One that does neither in 1.6 ps or 700 steps, or that nears the slab's next image, counts as not leaving. One that is clear counts as leaving if it has energy to spare. That is its kinetic energy along the normal, less the binding that remains and the numerical drift of the total energy, of which a hot molecule, or one with atoms that weren't kicked, is charged only its rise's share. The binding comes from the slab and the fragment calculated apart, each neutral and as it stands. Kicks are tried until one that takes it off and one that doesn't lie within 6%. That assumes that a stronger kick never does less, which can fail where the atom runs into others or can take them with it. Where that seemed likely, a weaker kick was tried too.", "limits": "This is one site and one direction, and counts only the first flight. What leaves is taken to be neutral, and the electrons stay in their lowest state that was found. Their total spin is free to change, which a real flight may be too quick for, and would then cost more. There are no vibrations, which would spread the threshold, and no spin–orbit coupling, which would lower it for a heavy open-shell atom. It isn't the ion energy at which sputtering begins, since an ion passes on only part of its energy, and that has to be turned outwards.", "check_against_measurements": "Three thresholds in r²SCAN were checked against electron-beam damage. A threshold's largest part is the energy to free an atom, which was checked by 24 elements' cohesive energies, without zero-point or spin–orbit terms. In r²SCAN those are a mean of 0.36 eV (6%) off, and the differences between elements 0.51 eV (25%), of which 94% have the right sign. The three thresholds meet the marks that were set beforehand, and those differences miss theirs, of 20%. Neither check has a surface of this sort, so it's unchecked.", "slab": "Ta₄₈N₃₆, over 89 Å². The slab was cut from the bulk crystal, with 7 atomic layers, and Ta outermost on both sides. The lowest 3 are held at the bulk's places. θ-TaN has the structure of WC, and isn't the usual hexagonal phase, ε. Barrier films are mostly cubic or amorphous. A search found a rearranged form of the unmodified surface that r²SCAN+rVV10 puts 2.94 eV a cell lower, which wasn't used. Its lattice is r²SCAN+rVV10's, from our DFT code. Its free atoms were relaxed in r²SCAN in VASP, to a largest force of 0.03 eV/Å.", "threshold_in_r²SCAN": {"eV": 10.8, "between_eV": [10.55, 11.13], "found": "as the middle of those two kicks, to within 2.7%", "the_N_leaves_just_above_it_as": "N", "ratio_to_the_frozen_removal_energy": 1.17}, "doubts": ["Some of these results are doubtful; see the notes after them."], "the_kicked_atoms": {"about": "In r²SCAN, before the kick. Bonds are judged by distance, up to 1.25 times the covalent radii's sum, but none is counted between a compound's cations, and only one for an H on a non-metal. Bader's charges scatter by about 0.1 e between like atoms.", "kicked_mass_Da": 14.0, "depth_of_the_N_under_the_highest_atom_Å": 1.47, "bonds_to_the_rest_Å": {"N–Ta": [2.2, 2.21, 2.21, 2.24, 2.24, 2.25]}, "in_the_way": "Going straight, a kicked N would pass 1.69 Å from Ta 76. They're 2.24 Å apart at rest, and their covalent radii sum to 2.41. So it probably has to squeeze past, and the threshold may not be a measure of its bonds alone.", "Bader_charges_e": {"the_kicked_N": -1.59, "mean_of_the_atoms_that_hold_it": {"Ta": 1.2}}}, "frozen_removal_energy": {"about": "The energy to take the kicked atoms far away with every atom frozen, theirs and the slab's, as single points on the r²SCAN structure. The slab and the free atoms are each neutral, and each the lowest that a few starting spins led to. The other methods start from r²SCAN's electronic states, and only rVV10 has long-range dispersion. Nothing relaxes, so it's more than a desorption energy.", "eV": {"r²SCAN": 9.27, "r²SCAN+rVV10": 9.45, "PBEsol": 9.93, "RPBE": 8.65}, "the_methods": "agree that it costs energy", "spread_eV": 1.28, "spread_%_of_r²SCAN's": 13.8, "moments_in_r²SCAN_μB": {"free N": 3, "the slab that is left": 3.79}, "note": "The slab that is left has 0.1 μB in PBEsol and 0.0 μB in RPBE."}, "trials_in_r²SCAN": [{"kick_eV": 10.55, "outcome": "the N turned back", "after_fs": 168, "steps_calculated": 106, "highest_rise_Å": 5.31, "gained_by_changes_of_spin_state_eV": 0.07, "drift_of_the_total_energy_%_of_the_kick": 0.0}, {"kick_eV": 11.13, "outcome": "N leaves", "after_fs": 87, "steps_calculated": 70, "highest_rise_Å": 5.5, "kinetic_energy_along_the_normal_eV": 0.64, "binding_that_remains_eV": 0.13, "spare_eV": 0.52, "gained_by_changes_of_spin_state_eV": 0.02, "drift_of_the_total_energy_%_of_the_kick": -0.1}, {"kick_eV": 13.27, "outcome": "N leaves", "after_fs": 64, "steps_calculated": 71, "highest_rise_Å": 5.62, "kinetic_energy_along_the_normal_eV": 3.09, "binding_that_remains_eV": 0.09, "spare_eV": 2.88, "gained_by_changes_of_spin_state_eV": 2.07, "drift_of_the_total_energy_%_of_the_kick": 0.9}], "the_slowest_flight_that_left": {"about": "In r²SCAN, after the kick of 11.13 eV. The rise, the kinetic energy and the pull are along the normal, for the centre of mass of the kicked atoms with any ligands that hung on them, less any that have broken away. Their moment is that within the PAW spheres, which hold only part of it.", "columns": ["fs", "rise_Å", "kinetic_energy_eV", "the_cell's_potential_energy_eV", "pull_back_eV_per_Å", "moment_μB"], "rows": [[4.48, 0.54, 9.04, 2.1, 7.18, 0.0], [9.9, 1.06, 5.04, 5.97, 6.23, 0.0], [15.7, 1.51, 4.29, 6.06, -3.18, 0.0], [21.99, 2.06, 7.24, 2.35, -4.85, 0.0], [26.33, 2.51, 8.12, 1.43, 1.17, 0.0], [31.66, 3.05, 6.14, 3.65, 5.32, 0.0], [38.28, 3.57, 3.3, 6.71, 4.42, 0.77], [45.78, 4.01, 1.91, 8.28, 2.21, 1.41], [57.66, 4.54, 1.12, 9.31, 0.95, 1.72], [72.64, 5.07, 0.77, 9.94, 0.41, 1.84], [86.63, 5.5, 0.64, 10.17, 0.19, 1.89]], "hardest_pull_eV_per_Å": 8.07, "at_a_rise_of_Å": 0.8, "as_N_comes_clear": {"angle_from_the_normal_deg": 0, "kinetic_energy_of_its_sideways_motion_eV": 0.0, "kinetic_energy_of_the_slab_eV": 0.31, "largest_move_of_an_atom_of_the_slab_Å": 0.37}}, "least_energy_of_a_particle_that_could_give_the_kick": {"about": "By the kinematics of one elastic head-on collision, from the r²SCAN threshold. They hold only for one direct hit from behind the atom, as by an electron that has crossed a thin foil, and aren't thresholds for a plasma's ions.", "an_ion_eV": {"He": 15.7, "Ne": 11.2, "Ar": 14.1, "Kr": 22.1, "Xe": 31.1}, "an_electron_keV": 65.1}, "tests_of_the_method": {"The frozen removal energy in r²SCAN on a shifted 3×3 mesh": {"eV": 9.31, "difference_eV": 0.04, "difference_%": 0.5}}, "structure": {"about": "In Å, with atoms counted from 0.", "cell": [[10.15, 0.0, 0.0], [-5.075, 8.79, 0.0], [0.0, 0.0, 22.6]], "symbols": ["Ta", "Ta", "Ta", "Ta", "Ta", "Ta", "Ta", "Ta", "Ta", "Ta", "Ta", "Ta", "N", "N", "N", "N", "N", "N", "N", "N", "N", "N", "N", "N", "Ta", "Ta", "Ta", "Ta", "Ta", "Ta", "Ta", "Ta", "Ta", "Ta", "Ta", "Ta", "N", "N", "N", "N", "N", "N", "N", "N", "N", "N", "N", "N", "Ta", "Ta", "Ta", "Ta", "Ta", "Ta", "Ta", "Ta", "Ta", "Ta", "Ta", "Ta", "N", "N", "N", "N", "N", "N", "N", "N", "N", "N", "N", "N", "Ta", "Ta", "Ta", "Ta", "Ta", "Ta", "Ta", "Ta", "Ta", "Ta", "Ta", "Ta"], "positions": [[-2.537, 4.395, 2.0], [-2.537, 7.325, 2.0], [0.0, 0.0, 2.0], [0.0, 2.93, 2.0], [0.0, 5.86, 2.0], [2.537, 1.465, 2.0], [2.537, 4.395, 2.0], [2.537, 7.325, 2.0], [5.075, 0.0, 2.0], [5.075, 2.93, 2.0], [5.075, 5.86, 2.0], [7.612, 1.465, 2.0], [-1.692, 5.86, 3.44], [3.383, 0.0, 3.44], [0.846, 1.465, 3.44], [0.846, 4.395, 3.44], [0.846, 7.325, 3.44], [3.383, 2.93, 3.44], [3.383, 5.86, 3.44], [8.458, 0.0, 3.44], [5.921, 1.465, 3.44], [5.921, 4.395, 3.44], [-4.229, 7.325, 3.44], [-1.692, 2.93, 3.44], [-2.537, 4.395, 4.88], [-2.537, 7.325, 4.88], [0.0, 0.0, 4.88], [0.0, 2.93, 4.88], [0.0, 5.86, 4.88], [2.537, 1.465, 4.88], [2.537, 4.395, 4.88], [2.537, 7.325, 4.88], [5.075, 0.0, 4.88], [5.075, 2.93, 4.88], [5.075, 5.86, 4.88], [7.612, 1.465, 4.88], [-1.692, 5.86, 6.329], [3.383, 0.0, 6.329], [0.846, 1.465, 6.329], [0.846, 4.395, 6.329], [0.846, 7.324, 6.329], [3.383, 2.93, 6.329], [3.383, 5.86, 6.329], [8.458, -0.001, 6.329], [5.92, 1.465, 6.329], [5.92, 4.395, 6.329], [-4.229, 7.324, 6.329], [-1.692, 2.93, 6.329], [-2.537, 4.396, 7.784], [-2.537, 7.326, 7.783], [0.001, 0.002, 7.783], [0.001, 2.931, 7.783], [0.001, 5.861, 7.783], [2.538, 1.466, 7.783], [2.538, 4.396, 7.784], [2.538, 7.326, 7.783], [5.076, 0.002, 7.783], [5.076, 2.931, 7.783], [5.076, 5.861, 7.783], [7.613, 1.466, 7.783], [-1.692, 5.86, 9.199], [3.383, 0.0, 9.199], [0.845, 1.465, 9.199], [0.846, 4.395, 9.199], [0.846, 7.325, 9.199], [3.383, 2.93, 9.2], [3.383, 5.86, 9.2], [8.458, 0.0, 9.2], [5.921, 1.465, 9.199], [5.921, 4.395, 9.2], [-4.229, 7.325, 9.199], [-1.692, 2.93, 9.199], [-2.539, 4.393, 10.672], [-2.539, 7.323, 10.671], [-0.001, -0.002, 10.672], [-0.002, 2.928, 10.671], [-0.001, 5.858, 10.671], [2.536, 1.463, 10.672], [2.536, 4.393, 10.672], [2.536, 7.323, 10.672], [5.074, -0.002, 10.672], [5.073, 2.928, 10.672], [5.074, 5.858, 10.672], [7.611, 1.463, 10.672]], "held_atoms": [0, 1, 2, 3, 4, 5, 6, 7, 8, 9, 10, 11, 12, 13, 14, 15, 16, 17, 18, 19, 20, 21, 22, 23, 24, 25, 26, 27, 28, 29, 30, 31, 32, 33, 34, 35], "kicked_atoms": [60], "direction_of_the_kick": [0, 0, 1], "moves_of_over_0.2_Å_by_the_end_of_the_trial_at_11.13_eV": {"N 60": [0.0, 0.0, 5.5], "Ta 72": [-0.16, -0.27, 0.18], "Ta 73": [-0.16, 0.28, 0.18], "Ta 76": [0.32, 0.0, 0.18]}}, "notes_on_the_results": {"doubts": ["r²SCAN gives this metal's slab magnetic moments once the kicked atoms are gone, which the real one probably lacks."]}, "run_times": ["r²SCAN relaxation in VASP (84 atoms): 2,157 s on 32 vCPUs (AMD EPYC).", "single point in VASP (r²SCAN), 6 runs (83 to 84 atoms): 411 to 2,835 s each on 32 vCPUs (AMD EPYC, Intel Xeon).", "single points of a free atom or molecule in VASP, in several spin states (r²SCAN) (1 atoms): 18 s on 16 vCPUs (AMD EPYC).", "a leg of a r²SCAN trajectory in VASP, 13 runs (84 atoms): 1,597 to 10,901 s each on 32 vCPUs (AMD EPYC, Intel Xeon).", "single points in VASP (r²SCAN, r²SCAN+rVV10, PBEsol, RPBE), 2 runs (83 to 84 atoms): 670 to 2,605 s each on 32 vCPUs (AMD EPYC, Intel Xeon).", "single points of a free atom or molecule in VASP, in several spin states (r²SCAN, r²SCAN+rVV10, PBEsol, RPBE) (1 atoms): 28 s on 16 vCPUs (AMD EPYC).", "r²SCAN single point in VASP, with Bader's charges by critic2 (84 atoms): 321 s on 32 vCPUs (AMD EPYC)."]}